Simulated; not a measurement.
{"formula": "K4P2S6", "space_group": "P2_1/c", "property": "band gap under pressure", "method": {"name": "r²SCAN+rVV10, from cells of slightly less and more volume with the shape and atoms relaxed, at 0 K", "program": "our DFT code", "known_error": "In our tests of r²SCAN on nine mostly stiff crystals without moments, the gap's dE/d ln V was on average 1.0 eV from the measured one and its dE/dP 7 meV per GPa, though a soft crystal's error per GPa can be many times that."}, "notes": ["The remaining notes are on the crystal's structure and ground state.", "The gap in r²SCAN+rVV10 is typically 20 to 30% too narrow, by our tests."], "structure": {"cell": {"a": 13.067, "b": 11.826, "c": 8.361, "beta": 91.32}, "sites": [["K", "4e", 0.0651, 0.1935, 0.3627], ["K", "4e", 0.2078, 0.6175, 0.7733], ["K", "4e", 0.3253, 0.57, 0.339], ["K", "4e", 0.4055, 0.236, 0.2266], ["P", "4e", 0.0709, 0.5032, 0.4245], ["P", "4e", 0.4279, 0.5329, 0.9377], ["S", "4e", 0.0319, 0.0515, 0.7038], ["S", "4e", 0.1094, 0.6699, 0.4295], ["S", "4e", 0.1781, 0.0962, 0.0362], ["S", "4e", 0.3126, 0.0719, 0.5015], ["S", "4e", 0.4079, 0.6928, 0.0204], ["S", "4e", 0.4536, 0.531, 0.6994]], "relaxed_in": "r²SCAN+rVV10", "starting_structure": "a calculated one from the Materials Project"}, "values": {"gap_slope_with_pressure_meV_per_GPa": 64.0, "gap_slope_with_log_volume_eV": -1.11, "least_direct_gap_slope_with_log_volume_eV": -1.14, "hydrostatic_bulk_modulus_GPa": 17.3}, "ground_state": {"method": "r²SCAN+rVV10", "program": "our DFT code", "energy_above_hull_meV_per_atom": 0, "band_gap_eV": 3.37, "magnetic_order": "none"}, "notes_on_the_results": {"notes": ["With 2% less and more volume (steps of 0.02 in ln V), and the shape and atoms relaxed, the pressure changes by +0.37 and −0.32 GPa, which is a bulk modulus of 17.3 GPa. Each 1% of volume changes a by 0.48%, b by 0.30% and c by 0.22%, and the angles too.", "The r²SCAN+rVV10 gap changes by +22 meV when squeezed and by −22 meV when stretched, so dE/d ln V is −1.11 eV and dE/dP is 64.0 meV per GPa.", "The least direct gap changes by +24 meV when squeezed and by −21 meV when stretched, so its dE/d ln V is −1.14 eV and its dE/dP is 65.6 meV per GPa.", "The remaining notes are on the crystal's structure and ground state.", "An estimate puts this formula's other structure higher. It rests on a stored DFT result in ABINIT's r²SCAN, shifted by a fit to the scale of our DFT code's r²SCAN+rVV10. Only the shift depends on a structure that a learned potential relaxed."]}, "run_times": {"this_property": ["Our DFT code, r²SCAN+rVV10 relaxation in a fixed cell, 9 runs (48 atoms, 36 k-points): from 30 s (4 steps) to 1.9 min (6 steps) on 16 vCPUs, summing to 7.9 min.", "Our DFT code, r²SCAN+rVV10 single point with band energies, 3 runs (48 atoms, 12 k-points, bands at 20 k-points): 14 to 21 s each on 16 vCPUs (AMD EPYC), summing to 52 s.", "Together these used 2.3 vCPU-hours."]}}